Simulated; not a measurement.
{"formula": "Li3DyEr2Te6", "space_group": "C2/m", "property": "relaxed structure and formation energy", "method": {"name": "r²SCAN+rVV10", "program": "our DFT code"}, "notes": ["A learned potential took the relaxation's first steps, and DFT finished it. No distortion of lower symmetry was looked for, except any that an order of spins or orbitals brings, so the crystal may be unstable against one.", "The values with spin–orbit coupling rest on a further run, with no atom moved. All the others leave it out. In our tests on six compounds, our DFT code and VASP differed by 0.01 eV per atom on average in the coupling's effect on the formation energy.", "The hull is built from a list of measured and predicted phases of these elements, in the same method. Most of those were relaxed by a learned potential and then loosely by DFT, which in a few left the potential's cell as it was.", "A label such as Li1 counts that element's sites, in the structure's order.", "The formation energy is relative to bcc Li, hcp Dy (taken without spin, though weak 5d moments would lower that metal by about 20 meV per atom in r²SCAN with 4f frozen), hcp Er (taken without spin, though weak 5d moments would lower that metal by about 20 meV per atom in r²SCAN with 4f frozen) and trigonal Te.", "Our list of phases has no other structure of this formula, so none was compared.", "Dy and Er are calculated as trivalent, with their 4f electrons held in the core, so those moments and levels are left out. Their PAW files are pslibrary's, regenerated with an added f projector that was set by agreement with VASP.", "Holding 4f in the core leaves false steps in formation energy from one lanthanide to the next. The energy above the hull mostly cancels these steps. A frozen 4f shell overstates the lanthanides' contraction. In our r²SCAN tests against measured cells, insulators' volumes were typically 2% too large with Pr or Nd and 1 to 2% too small with Dy to Tm, against 0.5% too large with Y, La or Lu.", "The gap in r²SCAN+rVV10 is typically 20 to 30% too narrow, by our tests.", "With spin–orbit coupling a gap in r²SCAN+rVV10 is usually too narrow, so it needn't be nearer the real one than the gap without.", "Its values with spin–orbit coupling are our DFT code's without it, plus the changes that VASP finds in r²SCAN, since our DFT code can't add it with our PAW files that hold 4f electrons in the core."], "values": {"formation_energy_eV_per_atom": -1.515, "energy_above_hull_meV_per_atom": 0, "band_gap_eV": 1.26, "gap_is_direct": false, "least_direct_gap_eV": 1.91, "density_g_per_cm3": 6.36, "volume_Å3_per_atom": 27.95, "magnetic_order_without_4f_moments": "none", "formation_energy_with_spin_orbit_eV_per_atom": -1.501, "band_gap_with_spin_orbit_eV": 0.96, "least_direct_gap_with_spin_orbit_eV": 1.78, "dimensions_of_bonding": 3, "is_polar": false, "nearest_neighbours_Å": {"Li–Te": 3.01, "Er–Te": 3.04, "Dy–Te": 3.06}, "neighbours": {"Li1": "6 Te (2 at 3.01 and 4 at 3.03 Å) [LiTe₆ octahedron]", "Li2": "6 Te (2 at 3.01 and 4 at 3.03 Å) [LiTe₆ octahedron]", "Dy": "6 Te at 3.06 Å [DyTe₆ octahedron]", "Er": "6 Te at 3.04 Å [ErTe₆ octahedron]", "Te1": "3 Li (1 at 3.01 and 2 at 3.03 Å), 2 Er at 3.04 Å and 1 Dy at 3.06 Å", "Te2": "3 Li (1 at 3.01 and 2 at 3.03 Å), 2 Er at 3.04 Å and 1 Dy at 3.06 Å"}, "lowest_mixture_of_other_formulas": [{"formula": "LiErTe2", "space_group": "R-3m", "share_of_atoms": 0.667, "formation_energy_eV_per_atom": -1.51, "structure_is_by_analogy": true}, {"formula": "LiDyTe2", "space_group": "R-3m", "share_of_atoms": 0.333, "formation_energy_eV_per_atom": -1.525, "structure_is_by_analogy": true}], "energy_above_that_mixture_meV_per_atom": 0}, "structure": {"cell": {"a": 7.436, "b": 12.879, "c": 7.427, "beta": 109.45}, "sites": [["Li", "2a", 0, 0, 0], ["Li", "4g", 0, 0.3336, 0], ["Dy", "2d", 0, 0.5, 0.5], ["Er", "4h", 0, 0.1667, 0.5], ["Te", "4i", 0.249, 0, 0.7536], ["Te", "8j", 0.248, 0.1676, 0.2466]], "relaxed_in": "r²SCAN+rVV10", "before_relaxation": {"source": "a calculated one from the Alexandria database", "space_group": "C2/m", "cell": {"a": 7.489, "b": 12.971, "c": 7.482, "beta": 109.49}, "sites": [["Li", "2a", 0, 0, 0], ["Li", "4g", 0, 0.3333, 0], ["Dy", "2d", 0, 0.5, 0.5], ["Er", "4h", 0, 0.1667, 0.5], ["Te", "4i", 0.2496, 0, 0.7542], ["Te", "8j", 0.2477, 0.1676, 0.246]]}}, "notes_on_the_results": {"notes": ["Through its 6 Te, each Li shares edges with 6 Li, 2 Dy and 4 Er, and corners with 2 Dy and 4 Er. Through its 6 Te, Dy shares edges with 6 Li and 6 Er, and corners with 6 Li. Through its 6 Te, Er shares edges with 6 Li, 3 Dy and 3 Er, and corners with 6 Li.", "No moments survive from a start with parallel spins.", "The band gap is indirect, from Γ to the zone-boundary point k = (0.5, 0.5, −0.5). The least direct gap lies at a point near k = (0, 0.74, 0). Here k is in the reciprocal axes of the conventional cell.", "In VASP's r²SCAN, the gap with spin–orbit coupling is 0.99 eV, against 1.30 eV without it. Its band edges weren't searched for again with spin–orbit coupling, so its gap with that may be too wide."], "on_the_method": {"known_error": "On compounds with a large volume per atom in our tests, it missed measured formation enthalpies by 0.06 eV per atom and volumes by 1.7% on average. Its competing phases and elements may have used any of our builds. Put on one zero, their energies agreed within 0.13 meV per atom in nine of ten, but about one magnetic run in fifty ended in another state."}}, "run_times": {"relaxation_and_ground_state": ["The learned potential PET-OMat, first guess at the structure, which DFT may not use (12 atoms): 6 s on 4 vCPUs (AMD EPYC).", "Our DFT code, r²SCAN+rVV10 single point (12 atoms, 3×3×3 k-mesh, spin-polarised): 10 s on 4 vCPUs (AMD EPYC).", "Our DFT code, r²SCAN+rVV10 single point (12 atoms, 5×5×5 k-mesh): 11 s on 16 vCPUs (Intel Xeon).", "Our DFT code, r²SCAN+rVV10 relaxation (12 atoms, 3×3×3 k-mesh, 5 steps): 9 s on 16 vCPUs (AMD EPYC).", "Our DFT code, r²SCAN+rVV10 single point with band energies (12 atoms, 3×3×3 k-mesh, bands at 77 k-points): 8 s on 16 vCPUs (Intel Xeon).", "Our DFT code, r²SCAN+rVV10 single point with band energies, 2 runs (12 atoms, 3×3×3 k-mesh): 24 s (bands at 28 k-points) and 24 s (bands at 10 k-points) on 4 vCPUs (Intel Xeon)."]}}